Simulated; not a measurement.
{"formula": "DyMn4Al8", "space_group": "I4/mmm", "property": "Bader charges", "method": {"name": "r²SCAN, with Bader's analysis of the density", "program": "our DFT code", "known_error": "In our tests on ten compounds of lanthanides with 4f in the core, our DFT code's charge on the lanthanide was 0.03 to 0.08 e higher than VASP's, and no other element's differed by more."}, "notes": ["Sites are numbered by element in the order of the structure's list, and are given only where an element's atoms differ by 0.05 e or more.", "A Bader charge is not an oxidation state: in a salt it's usually smaller, and in an alloy it also counts how the atoms share the space.", "Our own script averages the atoms' charges, and gives any maximum of the density on a bond between two like atoms of a non-metal or metalloid to those atoms.", "Electrons between the atoms, as in an electride, count as an atom's unless the density has a maximum there.", "The remaining notes are on the crystal's structure and ground state.", "Dy is calculated as trivalent, with its 4f electrons held in the core, so their moment and levels are left out. Its PAW file is pslibrary's, regenerated with an added f projector that was set by agreement with VASP.", "A non-collinear magnetic order, of which none was calculated, may be lower.", "r²SCAN can give a metal moments that are too large, or that the real one lacks, and can choose the wrong order."], "caution": "The crystal's structure or ground state is in some doubt; see the notes after the results.", "structure": {"cell": {"a": 8.885, "c": 5.084}, "sites": [["Dy", "2a", 0, 0, 0], ["Mn", "8f", 0.25, 0.25, 0.25], ["Al", "8i", 0.3419, 0, 0], ["Al", "8j", 0.279, 0.5, 0]], "relaxed_in": "r²SCAN", "starting_structure": "a calculated one from the Materials Project"}, "values": {"mean_charges_e": {"Dy": 1.44, "Mn": -1.19, "Al": 0.42}, "charges_of_unlike_sites_e": {"Al1": 0.35, "Al2": 0.49}, "mean_basin_volumes_Å3": {"Dy": 16.7, "Mn": 18.4, "Al": 13.8}}, "ground_state": {"method": "r²SCAN", "program": "our DFT code", "energy_above_hull_meV_per_atom": 0, "magnetic_order_without_4f_moments": "antiferromagnetic"}, "notes_on_the_results": {"notes": ["The remaining notes are on the crystal's structure and ground state.", "Against the structure on which the magnetic orders were first compared, the lowest one's relaxation strains the crystal by up to 2.3% and shifts atoms by up to 0.04 Å."]}, "run_times": {"this_property": ["Our DFT code, r²SCAN single point with Bader charges (26 atoms, 250 k-points, spin-polarised): 50 s on 16 vCPUs (AMD EPYC)."]}}